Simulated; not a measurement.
{"formula": "SrY2In2", "space_group": "P4/mbm", "property": "orbital make-up of the electronic states", "method": {"name": "r²SCAN, with Löwdin's projections of the states", "program": "our DFT code", "known_error": "In our tests on 61 crystals, our DFT code and VASP agreed within 0.05 eV on a centre and 1 point on a share nine times in ten, but another choice of orbitals often changes a share by 10 to 60% of itself, and typically moves a centre by 0.1 eV, or by 0.3 for an early metal's d and 0.7 for a metal's p."}, "notes": ["Our DFT code projects the states on free atoms' orbitals, made orthogonal by Löwdin's method, and our own script averages over energy, so counts and shares are approximate.", "A shell's centre is the mean energy of the middle 80% of its filled states, over all its element's atoms, and its marks are the means around their 10% and 90% points. Its count includes its share of the bonds, so a formally empty shell has one too.", "Energies are from the Fermi level, and states are counted down to −17 eV. A shell may have gaps between its marks, so its centre is a mean and needn't be a level. Weight in a distant band can pull a mark far out, and the centre too.", "Densities of states are of both spins, and are converged to about 5%, except beside narrow peaks and in dips. Those at the Fermi level are averaged over about 0.1 eV, so beside a steep edge they take in its tail.", "The rest of the states lies in shells that aren't named, such as most elements' outer s, or in no orbital, as between the atoms. Most metals' empty p shells aren't projected on, so their neighbours' counts and shares take in part of that weight.", "The empty d shell of Sr is projected on for the shares, and not for the counts.", "The d shells of Sr and Y are wide enough to take in part of the neighbours' states, so their weight in the filled states and at the Fermi level can be too high.", "These states are calculated without spin–orbit coupling, which would split In 5p."], "caution": "The crystal's structure or ground state is in some doubt; see the notes after the results.", "values": {"filled_shells": {"Y 4d": {"electrons_per_atom": 2.1, "centre_eV": -1.63, "lower_mark_eV": -5.0, "upper_mark_eV": -0.2}, "In 5s": {"electrons_per_atom": 1.3, "centre_eV": -5.61, "lower_mark_eV": -6.8, "upper_mark_eV": -3.3}, "In 5p": {"electrons_per_atom": 2.6, "centre_eV": -1.73, "lower_mark_eV": -4.0, "upper_mark_eV": -0.5}}, "states_at_the_fermi_level_per_eV_per_atom": 0.75, "mean_states_per_eV_per_atom_in_ranges_from_the_fermi_level": {"−1.5 to 0 eV": 0.66, "−0.3 to 0 eV": 0.61, "0 to 0.3 eV": 0.75, "0 to 1.5 eV": 0.89}, "shares_at_the_fermi_level_percent": {"Y 4d": 56, "In 5p": 24, "Sr 4d": 10, "In 5s": 2, "the rest": 7}, "states_at_the_fermi_level_per_eV_per_atom_of_its_element": {"Sr 4d": 0.38, "Y 4d": 1.05, "In 5s": 0.041, "In 5p": 0.46}}, "structure": {"cell": {"a": 9.307, "c": 3.479}, "sites": [["Sr", "2a", 0, 0, 0], ["Y", "4g", 0.1255, 0.6255, 0], ["In", "4h", 0.3268, 0.8268, 0.5]], "relaxed_in": "r²SCAN", "starting_structure": "a calculated one from the Alexandria database"}, "ground_state": {"method": "r²SCAN", "program": "our DFT code", "energy_above_hull_meV_per_atom": 110, "magnetic_order": "ferromagnetic", "kind_of_order_is_decided_in_this_method": false}, "notes_on_the_results": {"notes": ["Within 1.5 eV of the Fermi level the density of states, per eV and atom and averaged over about 0.1 eV, is highest (1.15) at +1.15 eV. Within 1.5 eV of the Fermi level it is lowest (0.44) at −1.05 eV.", "The remaining notes are on the crystal's structure and ground state.", "The magnetic order is undecided, since the lowest states are too close to rank with confidence. DFT often gives a metal weak moments that the real one lacks, so this one's may not be real."]}, "run_times": {"this_property": ["Our DFT code, r²SCAN single point with density of states, 2 runs (10 atoms, 160 k-points, 931-point k-mesh for the density of states, spin-polarised): 46 to 59 s each on 16 vCPUs.", "Of these, the runs added for the analysis of the shells (methods run: r²SCAN) used 12 vCPU-minutes.", "Of these, the runs added for the analysis of the Fermi level (methods run: r²SCAN) used 16 vCPU-minutes.", "A calculation may also rest on runs that weren't added for it."]}}